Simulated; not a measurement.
{"formula": "TlMoO2(PO4)", "space_group": "Fddd", "property": "band gap", "method": {"name": "HSE06, without phonons or spin–orbit coupling, but for the values that name the coupling", "program": "dft", "known_error": "In our tests on 25 oxides of early transition metals to which it gave 2 to 4 eV, HSE06 missed the measured gap, mostly an edge of absorption, by 0.4 eV on average, and was usually too wide."}, "notes": ["HSE06's band edges were sought on its k-mesh, at points where the ground state's bands lie at or near their edges, and where its own levels pointed to a narrower gap. So a place that symmetry doesn't fix is usually taken from those bands, and is only rough.", "The change that spin–orbit coupling makes to the gap is from HSE06 made self-consistent with it.", "Coordinates of k are in the reciprocal axes of the conventional cell."], "values": {"band_gap_eV": 3.84, "gap_type": "indirect", "valence_top_at": "near k = (0.78, 0, 0)", "conduction_bottom_at": "Γ", "least_direct_gap_eV": 3.91, "least_direct_gap_at": "Γ", "band_gap_with_spin_orbit_eV": 3.82, "least_direct_gap_with_spin_orbit_eV": 3.89}, "structure": {"origin_choice": 2, "cell": {"a": 10.875, "b": 12.561, "c": 15.825}, "sites": [["Tl", "16e", 0.3295, 0.125, 0.125], ["Mo", "16f", 0.125, 0.4064, 0.125], ["P", "16g", 0.125, 0.125, 0.494], ["O", "32h", 0.0335, 0.0668, 0.4338], ["O", "32h", 0.0588, 0.0415, 0.7035], ["O", "32h", 0.0693, 0.3207, 0.1987]], "relaxed_in": "r²SCAN", "starting_structure": "a measured one from the Crystallography Open Database"}, "ground_state": {"method": "r²SCAN", "program": "dft", "energy_above_hull_meV_per_atom": 0, "band_gap_eV": 2.96, "band_gap_with_spin_orbit_eV": 2.95, "magnetic_order": "none"}, "run_times": {"this_property": ["HSE06 single point with band energies, 2 runs (36 atoms): 17 s (2×2×2 k-mesh, bands at 1 k-point) and 68 s (3×3×3 k-mesh, bands at 5 k-points) on 16 vCPUs (AMD EPYC).", "HSE06+SOC single point with band energies (36 atoms, 2×2×2 k-mesh, bands at 1 k-point): 61 s on 32 vCPUs (AMD EPYC).", "Together these used 55 vCPU-minutes."]}}